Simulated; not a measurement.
{"formula": "TiV2Sn", "space_group": "Ama2", "property": "orbital make-up of the electronic states", "method": {"name": "r²SCAN, with Löwdin's projections of the states", "program": "our DFT code", "known_error": "In our tests on 61 crystals, our DFT code and VASP agreed within 0.05 eV on a centre and 1 point on a share nine times in ten, but another choice of orbitals often changes a share by 10 to 60% of itself, and typically moves a centre by 0.1 eV, or by 0.3 for an early metal's d and 0.7 for a metal's p."}, "notes": ["Our DFT code projects the states on free atoms' orbitals, made orthogonal by Löwdin's method, and our own script averages over energy, so counts and shares are approximate.", "A shell's centre is the mean energy of the middle 80% of its filled states, over all its element's atoms, and its marks are the means around their 10% and 90% points. Its count includes its share of the bonds, so a formally empty shell has one too.", "Energies are from the Fermi level, and states are counted down to −17 eV. A shell may have gaps between its marks, so its centre is a mean and needn't be a level. Weight in a distant band can pull a mark far out, and the centre too.", "Densities of states are of both spins, and are converged to about 5%, except beside narrow peaks and in dips. Those at the Fermi level are averaged over about 0.1 eV, so beside a steep edge they take in its tail.", "The rest of the states lies in shells that aren't named, such as most elements' outer s, or in no orbital, as between the atoms. Most metals' empty p shells aren't projected on, so their neighbours' counts and shares take in part of that weight.", "These states are calculated without spin–orbit coupling, which would split Sn 5p.", "The remaining notes are on the crystal's structure and ground state.", "r²SCAN can give a metal moments that are too large, or that the real one lacks, and can choose the wrong order.", "r²SCAN's large moments on V made several metals' volumes over 5% too large in our tests."], "caution": "The crystal's structure or ground state is in some doubt; see the notes after the results.", "values": {"filled_shells": {"Ti 3d": {"electrons_per_atom": 3.0, "centre_eV": -1.59, "lower_mark_eV": -3.9, "upper_mark_eV": -0.3}, "V 3d": {"electrons_per_atom": 4.0, "centre_eV": -1.56, "lower_mark_eV": -3.4, "upper_mark_eV": -0.5}, "Sn 5s": {"electrons_per_atom": 1.3, "centre_eV": -8.57, "lower_mark_eV": -9.4, "upper_mark_eV": -6.1}, "Sn 5p": {"electrons_per_atom": 3.3, "centre_eV": -3.38, "lower_mark_eV": -5.0, "upper_mark_eV": -1.5}}, "states_at_the_fermi_level_per_eV_per_atom": 0.76, "mean_states_per_eV_per_atom_in_ranges_from_the_fermi_level": {"−1.5 to 0 eV": 1.0, "−0.3 to 0 eV": 0.75, "0 to 0.3 eV": 0.98, "0 to 1.5 eV": 0.96}, "shares_at_the_fermi_level_percent": {"V 3d": 53, "Ti 3d": 36, "Sn 5p": 4, "the rest": 8}, "states_at_the_fermi_level_per_eV_per_atom_of_its_element": {"Ti 3d": 1.08, "V 3d": 0.81, "Sn 5s": 0.012, "Sn 5p": 0.11}}, "structure": {"cell": {"a": 5.075, "b": 7.208, "c": 7.24}, "sites": [["Ti", "4b", 0.25, 0.125, 0], ["V", "4a", 0, 0, 0.3684], ["V", "4b", 0.25, 0.375, 0.2521], ["Sn", "4b", 0.25, 0.2445, 0.6225]], "relaxed_in": "r²SCAN", "starting_structure": "a calculated one from the Open Quantum Materials Database"}, "ground_state": {"method": "r²SCAN", "program": "our DFT code", "energy_above_hull_meV_per_atom": 121, "magnetic_order": "antiferromagnetic"}, "notes_on_the_results": {"notes": ["Within 1.5 eV of the Fermi level the density of states, per eV and atom and averaged over about 0.1 eV, is highest (1.55) at the lower end of that range. Within 1.5 eV of the Fermi level it is lowest (0.65) at −0.50 eV.", "The remaining notes are on the crystal's structure and ground state.", "The crystal lies 121 meV per atom above another structure of this formula, one from our own calculations in space group Fm-3m.", "In its magnetic order, a distortion strains the crystal by up to 1.9% and shifts atoms by up to 0.06 Å, which is averaged out in the structure that is given."]}, "run_times": {"this_property": ["Our DFT code, r²SCAN single point with density of states (16 atoms, 175 k-points, 1,053-point k-mesh for the density of states, spin-polarised): 7.5 min on 16 vCPUs (Intel Xeon)."]}}